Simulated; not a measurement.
{"formula": "CeB6", "space_group": "Pm-3m", "property": "relaxed structure and ground state", "method": {"name": "BLYP", "program": "dft", "in_general": "The crystal is relaxed with density functional theory in a plane-wave PAW code, using BLYP, a GGA functional, with spin. DFT starts from a learned potential's guess (PET-MAD or PET-OMat) where that lies near the starting structure, and from the starting structure too where the guess goes far. A few collinear magnetic orders are tried wherever a moment survives, and the relaxation keeps the starting symmetry unless such an order lowers it. All this is at 0 K, for perfectly ordered crystals, without zero-point energy, spin–orbit coupling, a Hubbard U or long-range dispersion forces."}, "notes": ["Ce's 4f electrons are in the valence. Functionals often place such levels poorly, and we haven't tested BLYP on them."], "values": {"volume_Å3_per_atom": 10.25, "density_g_per_cm3": 4.75, "formation_energy_eV_per_atom": -0.535, "band_gap_eV": 0.0, "magnetic_order": "antiferromagnetic", "net_spin_moment_μB_per_formula_unit": 0.0, "largest_atomic_spin_moment_μB": 0.86}, "structure": {"cell": {"a": 4.155}, "sites": [["Ce", "1a", 0, 0, 0], ["B", "6f", 0.1991, 0.5, 0.5]], "relaxed_in": "BLYP", "starting_structure": "a measured one from the Crystallography Open Database", "before_relaxation": {"space_group": "Pm-3m", "cell": {"a": 4.141}, "sites": [["Ce", "1a", 0, 0, 0], ["B", "6f", 0.2011, 0.5, 0.5]]}}, "measured": ["Measured at 298 K: a = 4.141 Å (Tanaka and Ōnuki, Acta Crystallographica B, 2002; COD 2103136). The relaxed volume is 1.0% larger. In the measured cell, the relaxed fractional coordinates put every atom within 0.01 Å of its measured place."], "notes_on_the_results": {"notes": ["Relaxed CeB₆: space group Pm-3m, 7 atoms in the primitive cell, 10.25 Å³ per atom, 4.75 g/cm³", "Neighbours: Ce has 24 B at 3.05 Å. B has 5 B (1 at 1.65 and 4 at 1.77 Å) and 4 Ce at 3.05 Å.", "Formation energy: −0.535 eV per atom, from fcc Ce (space group Fm-3m) and α-rhombohedral B (space group R-3m).", "Magnetism: antiferromagnetic, with no net moment. Spins are opposed in 1/3 of the Ce–Ce pairs at 4.15 Å and in 2/3 at 5.88 Å. The spins form alternating (100) layers, 4.2 Å apart. The moments within atomic spheres, whose radii are about 0.4 of each atom's shortest bond and so grow with it, are Ce ±0.86 μB.", "This is the lowest state found from five collinear starts. On the structure relaxed from parallel spins, rougher runs with fewer k-points give the states these energies in meV per Ce, by the share of Ce–Ce pairs that are opposed: this order (1/3 at 4.15 Å), −16.9; 2/3 at 4.15 Å, −10.1; parallel, 0; all at 4.15 Å, +5.7. With the full k-points, and relaxed only where that promised a gain, this state lies 20 meV per Ce below parallel spins. This order promised next to none, so its structure is the one to which the parallel start relaxed. The list leaves out the state without moments, which lies at +24.", "Band gap (BLYP): none, so it is a metal. The density of states at the Fermi level, averaged over about 0.1 eV, is 0.76 per eV per atom."]}, "run_times": {"this_calculation": ["BLYP single point, 9 runs: from 2 s (7 atoms, 500 k-points, light settings) to 19 s (14 atoms, 250 k-points, spin-polarised, light settings) on 4 vCPUs (Intel Xeon), summing to 1.8 min.", "BLYP single point (14 atoms, 864 k-points, spin-polarised): 12 s on 16 vCPUs (Intel Xeon).", "BLYP relaxation (7 atoms, 9×9×9 k-mesh, spin-polarised, 6 steps): 41 s on 4 vCPUs (Intel Xeon).", "BLYP single point with band energies (14 atoms, 864 k-points, bands at 160 k-points, spin-polarised): 8 s on 16 vCPUs (AMD EPYC).", "Together these used 15 vCPU-minutes."]}}